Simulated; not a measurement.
{"film": "amorphous SiBCN with 8% H", "guest": "Nb", "charge": "+1", "method": "Plane-wave PAW DFT in our DFT code, at Γ, in fixed periodic cells with one added atom of the guest. Many starts were proposed by a learned potential, and r²SCAN found every structure here, with a cutoff of 330 eV, coarse grids and a held total spin. Energies are single points at those structures, with a free spin and the program's search for lower electronic states, in r²SCAN, r²SCAN+rVV10 and PBEsol at 570 eV, and in HSE06 and DD-PBE0 at 510 eV. (The cutoffs are smooth, and the program's warnings quote their upper ends, 10% higher.) Another method may prefer another site, spin or path than r²SCAN's. DD-PBE0 is PBE0 with 1/ε∞ of exact exchange, here 0.27. A full shell with a wide gap was tested for a magnetic state only in r²SCAN. There is no spin–orbit coupling, and no thermal or zero-point term. A cell's highest filled and lowest empty Kohn–Sham levels are given where they lie at the guest, shifted for its images, which can put them outside the gap.", "cells": "The film is modelled by 5 periodic cells, with no surface, which were chosen from 12 for a low energy and a wide gap. Each was built from chosen groups, with no dangling bond, by Wooten, Winer and Weaire's bond switching on our own rough springs, at a chosen 2.3 g/cm³, so its chemistry is assumed, and a deposited film has more defects. The learned potential PET-MAD-S 1.6 then relaxed each, with or without a brief anneal, and kept whichever of 20 or more local disturbances lowered it, and r²SCAN+rVV10 relaxed it to zero stress. This record uses 3 of them. Once relaxed, the first has a threefold Si, a twofold B and two threefold C, and the second a twofold N.", "check_against_measurements": "This film and charge haven't been checked. In the method's main check, which it missed, singly charged ions' barriers in SiO₂ and As₂Se₃ were about a quarter too low. Six looser comparisons were from 56% too low to 31% too high, and four disputed or doubtful measurements were missed by factors of 2 to 9.", "known_errors": "Cells' barriers scatter by a median 21% of their mean. A missed chain leaves a barrier too high, and a missed site too low. Searched twice as hard from another seed, 11 barriers under 2.8 eV moved by a mean of 7% (37% at worst). Higher ones are usually too high: 11 moved by a mean of 12% (39% at worst), mostly downwards. The RPA, at r²SCAN's structures, differed from 113 full shells' barriers by a mean of 4%, and VASP's r²SCAN from 14 barriers by 1%. In cells four times as large, 9 barriers at charge +1 moved by a mean of 1.4%, and 3 other saddles weren't found again. Real films have rarer and deeper traps, and other defects, than a few small cells do.", "film_alone": {"atoms_in_a_cell": {"Si": 28, "B": 24, "N": 54, "C": 8, "H": 10}, "density_g_per_cm3": 2.4, "r²SCAN_permittivity_at_Γ_as_a_median_of_three_cells": {"static": 6.78, "optical": 3.76}, "gap_at_Γ_eV": {"r²SCAN": 2.57, "r²SCAN+rVV10": 2.55, "PBEsol": 2.1, "HSE06": 3.32, "DD-PBE0": 4.23}, "flaws_summed_over_these_cells": {"Si with 3 bonds": 1, "Si with 5 bonds": 1, "B with 2 bonds": 1, "N with 4 bonds": 4, "C with 3 bonds": 2, "N with 2 bonds": 1, "B with 4 bonds": 2}}, "definitions": "A cell's barrier is the highest top on the lowest chain of hops found that takes the guest from its lowest site to a site at least 10 Å away, and counts from the lowest site. The search, in r²SCAN, pulled the guest from the low sites in many directions, ran elastic bands between some of them, converged the saddles that mattered, and relaxed to both sides of each. The other methods were run only at the first site and r²SCAN's one or two highest tops, so they can miss their own highest. It's that atom's own barrier, with no field and no other defect. The charge is the whole cell's, and the barrier has no correction for its images. The film's strain energy is that of its atoms as they stand, with the guest taken away, over the untouched film. Its lasting change compares the last site with the first, each emptied and relaxed. Two of the film's atoms count as bonded up to 0.33 Å over their covalent radii's sum, unless both are Si, Ge, B or P and they share two or more N, O or C neighbours. A bond is listed as broken or made only if their distance also changes by over 0.5 Å, and a metal's contacts with metals, Si or Ge aren't listed.", "this_charge's_mean_energy_over_the_stablest_at_mid-gap_eV": {"r²SCAN": 0.0, "HSE06": 0.0}, "methods_spread_percent_of_r²SCAN's": 1, "methods_agree_on_the_cells'_order": true, "rates": {"about": "log₁₀ of the rate a second of such a move, from each method's mean barrier, with an assumed prefactor of 10¹³ a second, no field, and the film and the charge unchanged. An error of 0.2 eV is 1.5 powers of ten at 400 °C.", "100 °C": {"r²SCAN": -44.7, "r²SCAN+rVV10": -45.1, "PBEsol": -44.5, "HSE06": -44.3, "DD-PBE0": -44.5, "r²SCAN's_slowest_and_fastest_cells": [-56.2, -34.3]}, "400 °C": {"r²SCAN": -19.0, "r²SCAN+rVV10": -19.2, "PBEsol": -18.9, "HSE06": -18.7, "DD-PBE0": -18.9, "r²SCAN's_slowest_and_fastest_cells": [-25.3, -13.2]}}, "by_cell": {"cell 1": {"search": "8 paths that a learned potential proposed, 714 pulls (302 of them drawing together atoms of the film that had lost a bond) and 24 bands met 293 sites and 54 converged saddles, in 37,478 force calls, of which the last 4,381 gained little or nothing.", "r²SCAN": {"lowest_site": {"film's_bonds_changed": {"broken": {"Si–N": 4, "B–C": 1}, "made": {"Si–C": 1, "Si–N": 2, "B–N": 1}}, "neighbours_Å": "N 2.06, N 2.11, N 2.14, N 2.26, N 2.52, Si 2.55", "guest's_Bader_charge_e": 1.88, "cell's_moment_μB": 2.0, "guest's_Hirshfeld_moment_μB": 1.15, "highest_filled_level": {"over_the_film's_valence_edge_eV": 0.05, "share_on_the_guest": 0.54}, "lowest_empty_level": {"over_the_film's_valence_edge_eV": 1.03, "share_on_the_guest": 0.28}, "film's_strain_energy_eV": 4.46, "atoms_within_3.6_Å_of_the_guest_xyz": "N 0.30 1.04 -1.75; N -1.58 1.31 0.51; N 0.65 -1.51 1.36; N 1.04 1.53 1.31; N 2.17 -0.65 -1.09; Si -1.68 -1.78 -0.72; Si -0.76 -0.01 -2.45; H 1.23 0.99 2.16; H 1.75 -1.43 -1.61; Si -0.57 2.38 1.43; Si 2.00 0.85 -1.99; B -0.26 -2.53 1.68; N -0.92 -3.14 0.46; Si 2.59 2.18 0.68; Si 2.19 -1.72 2.07; N 2.64 2.14 -1.02; Si -3.04 1.80 -0.31"}, "highest_top": {"distance_from_the_lowest_site_Å": 7.3, "film's_bonds_changed_since_then": {"broken": {"Si–N": 1}, "made": {"Si–N": 1}}, "neighbours_Å": "N 1.90, N 2.15, N 2.21, B 2.32, N 2.40, B 2.99", "guest's_Bader_charge_e": 1.72, "cell's_moment_μB": 2.0, "guest's_Hirshfeld_moment_μB": 1.52, "lowest_empty_level": {"over_the_film's_valence_edge_eV": 0.58, "share_on_the_guest": 0.56}, "film's_strain_energy_eV": 4.52, "atoms_within_3.6_Å_of_the_guest_xyz": "N -1.61 -0.16 -1.00; N -0.32 -2.12 -0.18; N 1.42 1.42 0.91; B 2.24 0.17 0.58; N 1.77 -1.09 1.19; B -1.68 -1.56 -0.69; H -0.77 -2.71 0.55; N 2.79 0.27 -0.70; B -2.74 0.73 -0.84; B -2.11 1.09 1.83; Si 1.40 -2.68 0.24; Si 0.83 1.61 2.53; B 1.63 2.77 0.28; N -1.02 2.05 2.28; B 2.48 1.45 -1.53; N 0.93 -1.23 -2.91; C -3.01 1.36 0.60; B 1.80 -0.94 2.73"}, "hops": [{"top_eV": 4.76, "neighbours_at_the_top_Å": "N 1.89, N 2.08, N 2.22, N 2.49, N 2.64", "next_site_eV": 3.16, "neighbours_there_Å": "N 1.93, N 2.26, N 2.30, B 2.34, N 2.36, N 2.39, N 2.73", "guest_moves_Å": 2.9, "film's_largest_move_Å": 1.3}, {"top_eV": 4.34, "top_is": "the highest point of a pull or a band, as no saddle converged", "neighbours_at_the_top_Å": "N 1.89, N 2.28, C 2.34, N 2.41, B 2.43, B 2.48, N 2.87, N 2.89", "next_site_eV": 3.16, "neighbours_there_Å": "N 2.15, N 2.31, N 2.38, B 2.41, C 2.41, N 2.46, N 2.49, N 2.90", "guest_moves_Å": 3.2, "film's_largest_move_Å": 0.8, "lesser_sites_passed": 2}, {"top_eV": 4.49, "neighbours_at_the_top_Å": "N 2.14, N 2.30, N 2.37, C 2.40, B 2.40, N 2.42, N 2.48", "next_site_eV": 2.7, "neighbours_there_Å": "N 2.28, N 2.29, N 2.32, N 2.34, C 2.40, B 2.45, B 2.49, N 2.60, N 2.70", "guest_moves_Å": 0.2, "film's_largest_move_Å": 1.7}, {"top_eV": 5.12, "neighbours_at_the_top_Å": "N 1.90, N 2.15, N 2.21, B 2.32, N 2.40, B 2.99", "next_site_eV": 2.2, "neighbours_there_Å": "N 2.04, N 2.15, N 2.32, N 2.37, B 2.50, N 2.51, N 2.55", "guest_moves_Å": 4.6, "film's_largest_move_Å": 1.2, "lesser_sites_passed": 5}, {"top_eV": 4.07, "neighbours_at_the_top_Å": "N 2.01, N 2.07, N 2.17, N 2.23, B 2.23, Si 3.27", "next_site_eV": 2.35, "neighbours_there_Å": "N 2.06, N 2.07, N 2.15, C 2.49, N 2.52, Si 2.72", "guest_moves_Å": 3.0, "film's_largest_move_Å": 2.1, "lesser_sites_passed": 2}, {"top_eV": 4.22, "neighbours_at_the_top_Å": "N 2.02, N 2.06, N 2.35, Si 2.46, N 2.56, Si 2.77", "next_site_eV": 2.82, "neighbours_there_Å": "N 2.00, N 2.23, N 2.27, N 2.29, N 2.31, Si 2.48, Si 2.52, Si 2.57", "guest_moves_Å": 2.2, "film's_largest_move_Å": 1.6}], "film's_bonds_changed_at_the_end": {"broken": {"Si–N": 1}, "made": {"Si–N": 1, "B–N": 1}}, "lasting_change_in_the_film_eV": -0.82}}, "cell 2": {"search": "6 paths that a learned potential proposed, 360 pulls (132 of them drawing together atoms of the film that had lost a bond) and 14 bands met 201 sites and 35 converged saddles, in 18,056 force calls, of which the last 7,723 gained little or nothing.", "r²SCAN": {"lowest_site": {"film's_bonds_changed": {"broken": {"Si–N": 3, "B–C": 1, "B–N": 2, "N–H": 1}, "made": {"Si–N": 2, "Si–B": 1, "B–N": 3, "N–H": 1}}, "neighbours_Å": "N 2.07, N 2.14, N 2.23, N 2.29, N 2.39", "guest's_Bader_charge_e": 1.83, "cell's_moment_μB": 2.0, "guest's_Hirshfeld_moment_μB": 1.54, "highest_filled_level": {"over_the_film's_valence_edge_eV": 0.32, "share_on_the_guest": 0.66}, "lowest_empty_level": {"over_the_film's_valence_edge_eV": 1.62, "share_on_the_guest": 0.56}, "film's_strain_energy_eV": 1.82, "atoms_within_3.6_Å_of_the_guest_xyz": "N 1.63 -1.19 -0.47; N -1.05 -1.44 -1.18; N -0.29 1.95 -1.05; N 1.70 0.37 1.48; N -2.35 0.41 -0.09; B 2.24 -0.86 0.76; Si -2.44 -1.34 -0.19; H 0.27 2.09 -1.88; Si -2.00 1.55 -1.38; B -0.16 2.91 0.08; H -2.74 0.83 0.74; B 1.05 1.17 2.57; N -1.12 2.56 1.13; B -1.13 -0.06 3.02; Si -1.48 -0.98 -2.75; N -0.22 1.04 3.19; N -2.33 -1.97 1.44; N -0.57 -1.42 3.04; N -1.98 0.76 -2.89"}, "highest_top": {"distance_from_the_lowest_site_Å": 9.7, "film's_bonds_changed_since_then": {"broken": {"Si–N": 1, "N–H": 1}, "made": {"Si–N": 1, "N–H": 1}}, "neighbours_Å": "N 2.12, H 2.21, N 2.22, Si 2.45, N 2.51, N 2.54", "cell's_moment_μB": 2.0, "guest's_Hirshfeld_moment_μB": 2.27, "highest_filled_level": {"over_the_film's_valence_edge_eV": -0.11, "share_on_the_guest": 0.64}, "lowest_empty_level": {"over_the_film's_valence_edge_eV": 1.02, "share_on_the_guest": 0.37}, "film's_strain_energy_eV": 1.47, "atoms_within_3.6_Å_of_the_guest_xyz": "N 1.11 1.80 0.10; H -0.97 -1.52 1.28; N -1.51 1.27 -1.02; Si -0.17 1.02 -2.23; N -0.38 -0.71 -2.38; N 2.42 -0.65 -0.41; Si 2.55 1.11 -0.71; N -1.56 -1.93 2.00; N -2.74 -0.86 -1.46; N 1.84 1.18 -2.37; B -1.87 -0.63 -2.60; Si 0.43 3.41 -0.27; B -2.05 2.60 -1.00; B 2.70 -1.29 -1.75; H 1.87 -1.91 2.37"}, "hops": [{"top_eV": 2.8, "neighbours_at_the_top_Å": "N 2.10, N 2.13, N 2.24, N 2.43, N 2.47, N 2.80, B 2.96", "next_site_eV": 0.9, "neighbours_there_Å": "N 2.10, N 2.21, N 2.24, N 2.28, N 2.43, B 2.81, N 2.92", "guest_moves_Å": 0.8, "film's_largest_move_Å": 3.1, "lesser_sites_passed": 1}, {"top_eV": 2.24, "top_is": "the highest point of a pull or a band, as no saddle converged", "neighbours_at_the_top_Å": "N 1.98, N 2.10, N 2.15, N 2.63", "next_site_eV": 0.84, "neighbours_there_Å": "N 2.11, N 2.31, N 2.36, N 2.38, N 2.40, N 2.88", "guest_moves_Å": 3.3, "film's_largest_move_Å": 1.2, "lesser_sites_passed": 3}, {"top_eV": 3.94, "neighbours_at_the_top_Å": "H 2.08, N 2.29, N 2.30, N 2.30, N 2.31, Si 2.60", "next_site_eV": 2.87, "neighbours_there_Å": "N 2.29, N 2.40, N 2.42, N 2.44, N 2.48", "guest_moves_Å": 1.7, "film's_largest_move_Å": 2.1}, {"top_eV": 4.14, "neighbours_at_the_top_Å": "N 2.31, N 2.49, N 2.58, B 2.64, N 2.75", "next_site_eV": 3.1, "neighbours_there_Å": "C 2.31, N 2.32, B 2.36, N 2.44, N 2.45", "guest_moves_Å": 2.0, "film's_largest_move_Å": 1.2, "lesser_sites_passed": 2}, {"top_eV": 4.0, "neighbours_at_the_top_Å": "N 2.23, B 2.24, C 2.29, N 2.30", "next_site_eV": 2.62, "neighbours_there_Å": "N 2.20, N 2.25, N 2.28, N 2.35", "guest_moves_Å": 2.9, "film's_largest_move_Å": 1.2, "lesser_sites_passed": 1}, {"neighbours_at_the_top_Å": "N 2.12, H 2.21, N 2.22, Si 2.45, N 2.51, N 2.54", "next_site_eV": 1.32, "neighbours_there_Å": "N 2.02, N 2.22, N 2.25, N 2.26, B 2.36", "guest_moves_Å": 5.7, "film's_largest_move_Å": 1.5, "lesser_sites_passed": 6}], "film's_bonds_changed_at_the_end": {"broken": {"Si–N": 3, "N–H": 1}, "made": {"Si–N": 3, "N–H": 1}}, "lasting_change_in_the_film_eV": -0.32}}, "cell 3": {"search": "7 paths that a learned potential proposed, 806 pulls (305 of them drawing together atoms of the film that had lost a bond) and 26 bands met 278 sites and 89 converged saddles, in 32,401 force calls, of which the last 3,701 gained little or nothing.", "r²SCAN": {"lowest_site": {"film's_bonds_changed": {"broken": {"Si–N": 2, "B–C": 1}, "made": {"Si–N": 1, "Si–B": 1}}, "neighbours_Å": "N 1.93, B 2.13, N 2.27, C 2.42, N 2.47, N 2.51, N 2.54, N 2.91", "guest's_Bader_charge_e": 1.84, "cell's_moment_μB": 0, "highest_filled_level": {"over_the_film's_valence_edge_eV": -0.29, "share_on_the_guest": 0.33}, "film's_strain_energy_eV": 2.65, "atoms_within_3.6_Å_of_the_guest_xyz": "N 0.60 0.33 -1.81; B 0.19 -1.16 -1.78; N 1.23 -1.72 -0.84; C 2.10 0.85 0.84; N -2.00 1.12 0.92; N -0.87 -2.19 0.85; N 0.28 2.52 0.15; B 1.71 2.13 -0.01; Si -0.69 2.34 1.55; N -1.83 1.77 -1.40; Si 1.51 0.42 2.54; N 0.66 -1.10 2.71; Si 0.68 -3.05 0.11; Si -0.96 -1.57 2.60; B 1.75 0.63 -2.59; B -2.70 1.80 -0.21; N 0.13 1.56 2.90; Si -0.75 3.13 -1.18; N -1.76 -0.07 3.01; B -2.56 0.87 2.26; H 1.32 -1.88 2.68; Si 2.91 -1.55 -1.37; Si -2.03 0.76 -2.85"}, "highest_top": {"distance_from_the_lowest_site_Å": 7.9, "film's_bonds_changed_since_then": {"broken": {"Si–N": 2, "Si–C": 1, "B–N": 1}, "made": {"Si–C": 1, "Si–N": 2, "B–N": 2}}, "neighbours_Å": "C 1.96, N 1.98, N 2.38, N 2.42, Si 2.43", "guest's_Bader_charge_e": 1.83, "cell's_moment_μB": 0, "highest_filled_level": {"over_the_film's_valence_edge_eV": -0.53, "share_on_the_guest": 0.25}, "lowest_empty_level": {"over_the_film's_valence_edge_eV": 0.65, "share_on_the_guest": 0.66}, "film's_strain_energy_eV": 5.81, "atoms_within_3.6_Å_of_the_guest_xyz": "C -0.79 1.44 1.06; N -0.22 -1.96 -0.01; B -1.80 1.52 -0.04; N -2.33 0.23 -0.44; N 2.11 0.68 0.95; Si 1.24 1.58 -1.36; H -1.06 -2.44 0.31; N 2.21 0.14 -1.66; H 2.12 0.25 1.88; Si -1.21 0.46 2.54; N -0.10 1.63 -2.46; Si 3.05 -0.31 -0.17; Si 1.21 -2.84 -0.20; B -3.03 -0.42 0.67; B -0.14 2.74 1.55; N 2.54 -1.84 0.43; N -2.44 -0.56 1.98; B -1.51 1.91 -2.14; N 0.04 -0.52 3.23; N -1.75 2.68 -0.93; Si 2.23 2.43 1.10"}, "hops": [{"top_eV": 3.09, "neighbours_at_the_top_Å": "N 2.05, N 2.11, N 2.26, N 2.28, B 2.36, N 2.57", "next_site_eV": 1.51, "neighbours_there_Å": "N 2.00, N 2.13, N 2.24, N 2.25, N 2.30, B 2.44", "guest_moves_Å": 3.6, "film's_largest_move_Å": 1.1, "lesser_sites_passed": 4}, {"top_eV": 3.26, "neighbours_at_the_top_Å": "N 1.91, N 2.13, N 2.13, N 2.52, N 2.83", "next_site_eV": 2.08, "neighbours_there_Å": "N 1.99, B 2.17, N 2.17, N 2.20, C 2.22, H 2.30, N 2.31, N 2.53, N 2.86", "guest_moves_Å": 1.9, "film's_largest_move_Å": 1.2, "lesser_sites_passed": 1}, {"top_eV": 3.29, "neighbours_at_the_top_Å": "N 1.92, H 1.94, N 1.97, N 2.24, Si 2.50, N 2.56", "next_site_eV": 1.43, "neighbours_there_Å": "N 1.94, N 1.99, N 2.12, N 2.30, N 2.50, Si 2.62, N 2.65", "guest_moves_Å": 0.9, "film's_largest_move_Å": 2.4, "lesser_sites_passed": 4}, {"top_eV": 2.89, "neighbours_at_the_top_Å": "N 1.86, N 2.01, N 2.17, N 2.25, B 2.27, N 2.81, N 2.89", "next_site_eV": 1.51, "neighbours_there_Å": "N 1.97, B 2.21, N 2.23, N 2.27, C 2.28, N 2.31, N 2.38", "guest_moves_Å": 0.8, "film's_largest_move_Å": 1.6, "lesser_sites_passed": 2}, {"top_eV": 3.2, "neighbours_at_the_top_Å": "N 2.14, C 2.22, B 2.25, N 2.27, N 2.28, N 2.35, N 2.36, N 2.47", "next_site_eV": 1.53, "neighbours_there_Å": "N 2.02, N 2.19, N 2.23, N 2.41, C 2.44, Si 2.51, C 2.61, N 2.91", "guest_moves_Å": 1.5, "film's_largest_move_Å": 1.5, "lesser_sites_passed": 2}, {"top_eV": 3.5, "neighbours_at_the_top_Å": "C 1.96, N 1.98, N 2.38, N 2.42, Si 2.43", "next_site_eV": 2.64, "neighbours_there_Å": "N 1.99, N 2.05, N 2.24, N 2.35, B 2.39", "guest_moves_Å": 4.5, "film's_largest_move_Å": 1.3, "lesser_sites_passed": 9}], "film's_bonds_changed_at_the_end": {"broken": {"Si–N": 2, "B–N": 1}, "made": {"Si–C": 1, "Si–N": 2, "B–N": 2}}, "lasting_change_in_the_film_eV": 0.07}}}, "doubts": ["Some of these results are doubtful; see the notes after them."], "notes_on_the_results": {"doubts": ["At the lowest site in cell 1, the guest binds to or undoes a flaw of the cell's own (C with 3 bonds, N with 4 bonds, Si with 3 bonds, Si with 5 bonds), which may hold some of the charge, and may be rarer in a real film.", "At the highest top in cell 2, in PBEsol, a hole lies in the film, or in a new bond between its anions.", "At the lowest site in cell 2, the guest binds to or undoes a flaw of the cell's own (N with 2 bonds), which may hold some of the charge, and may be rarer in a real film.", "In the single step over the highest top in cell 2, one of the film's atoms moves 2.2 Å, and the guest only 0.1 Å. That may be what frees the guest, or a lower chain may avoid it.", "At the lowest site in cell 3, the guest binds to or undoes a flaw of the cell's own (N with 4 bonds), which may hold some of the charge, and may be rarer in a real film.", "In cell 3 the guest leaves the film damaged, so a lower way probably exists, which may be a collective one."]}, "run_times": ["further relaxations at one charge, in r²SCAN at the searches' cutoff, in our DFT code, 3 runs (125 atoms): 115 to 135 s each on one H100.", "a stretch of the search for hops, in r²SCAN at the searches' cutoff, in our DFT code, 10 runs (125 atoms): 415 to 3,043 s each on one H100.", "searches for saddles and their ends with a learned potential, and not DFT, 6 runs (125 atoms): 547 to 747 s each on one shared H100.", "saddles from proposed paths, in r²SCAN at the searches' cutoff, in our DFT code, 3 runs (125 atoms): 323 to 654 s each on one H100.", "bands that could complete a lower chain, in r²SCAN at the searches' cutoff, in our DFT code, 4 runs (125 atoms): 39 to 160 s each on one H100.", "single points in r²SCAN, with the search for lower states, in our DFT code, 12 runs (124 to 125 atoms): 155 to 1,877 s each on 8 vCPUs (AMD EPYC 9755).", "single points in r²SCAN, then r²SCAN+rVV10, then PBEsol, with the search for lower states, in our DFT code, 7 runs (125 atoms): 292 to 683 s each on 8 vCPUs (AMD EPYC 9755).", "single points in HSE06, then DD-PBE0, with the search for lower states, in our DFT code, 7 runs (125 atoms): 30 to 57 s each on one H100.", "relaxations of the film with the guest taken out, in r²SCAN at the searches' cutoff, in our DFT code, 3 runs (124 atoms): 392 to 598 s each on 4 vCPUs (AMD EPYC 9755)."]}